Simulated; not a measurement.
{"formula": "YScO2Se", "space_group": "P2_1/m", "property": "refractive index and optical absorption", "method": {"name": "r²SCAN by independent particles, moved to HSE06's gap, without excitons, local fields, phonons or spin–orbit coupling", "program": "dft", "known_error": "In our tests on 54 crystals with direct gaps over 1.2 eV, it missed the refractive index measured below the gap by 3% on average, while Abbe numbers were about a quarter too high, and absorption near the edge was often only half the measured."}, "notes": ["The onsets share the error of HSE06's gap. In our tests on 150 semiconductors to which it gave 1 to 4 eV, HSE06 missed the measured gap by 0.3 eV on average, and was up to about 1 eV too narrow in ionic ones.", "Coordinates of k are in the reciprocal axes of the conventional cell.", "The remaining notes are on the crystal's structure and ground state.", "The gap in r²SCAN is typically 20 to 30% too narrow, by our tests."], "structure": {"cell": {"a": 6.378, "b": 3.935, "c": 7.322, "beta": 110.66}, "sites": [["Y", "2e", 0.1879, 0.25, 0.4343], ["Sc", "2e", 0.1562, 0.25, 0.9269], ["O", "2e", 0.9691, 0.25, 0.1038], ["O", "2e", 0.9861, 0.25, 0.6333], ["Se", "2e", 0.5328, 0.25, 0.2551]], "relaxed_in": "r²SCAN", "starting_structure": "a calculated one from the Alexandria database"}, "values": {"refractive_index_at_long_wavelengths": 2.27, "electronic_permittivity": 5.17, "refractive_index_at_589_nm": 2.37, "refractive_index_at_589_nm_by_polarisation": {"nearly perpendicular to the bc plane": 2.3, "along b": 2.34, "at 5° from c": 2.47}, "birefringence_at_long_wavelengths": 0.134, "birefringence_at_589_nm": 0.165, "abbe_number": 18, "onset_of_direct_absorption_at_1_per_μm_eV": 3.83, "onset_above_band_gap_eV": 0.58, "onset_of_direct_absorption_at_10_per_μm_eV": 4.34, "direct_absorption_at_589_nm_per_μm": 0, "efficiency_of_an_ideal_solar_cell_0.5_μm_thick_by_direct_absorption_percent": 0.2}, "ground_state": {"method": "r²SCAN", "program": "dft", "energy_above_hull_meV_per_atom": 5, "magnetic_order": "none"}, "notes_on_the_results": {"notes": ["Every transition is moved up by 0.47 eV, which makes the least direct gap 3.81 eV, as in HSE06. The band gap in HSE06 is 3.25 eV, and without phonons nothing is absorbed between the two.", "The transition across r²SCAN's least direct gap, at the zone-boundary point k = (0.5, 0, 0), is allowed: its Kane energy 2|p|²/m is 1.23 eV, as a mean over polarisations.", "Some polarisation reaches 1 per μm at 3.81 eV, and at 4.22 eV all of them do, a spread of 0.40 eV. The first polarisation lies along b and the last at 4° from a, 90° apart.", "Up to 11 eV, the mean ε₂, smoothed, has peaks of 6.8 at 4.6 eV, 6.8 at 5.2 eV and 6.0 at 8.0 eV."]}, "run_times": {"this_property": ["HSE06 single point with band energies (10 atoms, 54 k-points, bands at 5 k-points): 18 s on 16 vCPUs (AMD EPYC).", "r²SCAN single point with independent-particle optics, 2 runs (10 atoms, 96 k-points): 19 s (1 k-point for the optics, 38 empty bands) and 5.9 min (56 empty bands) on 4 vCPUs (AMD EPYC).", "Together these used 30 vCPU-minutes."]}}